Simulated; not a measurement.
{"formula": "Mg3ZnO4", "space_group": "P-43m", "property": "relaxed structure and formation energy", "method": {"name": "r²SCAN", "program": "dft", "known_error": "On oxides and halides in our tests, it missed measured formation enthalpies by 0.07 eV per atom and volumes by 1% on average. Its competing phases and elements may have used any of our builds. Put on one zero, their energies agreed within 0.13 meV per atom in nine of ten, but about one magnetic run in fifty ended in another state."}, "notes": ["A learned potential took the relaxation's first steps, and DFT finished it. No distortion of lower symmetry was looked for, except any that an order of spins or orbitals brings, so the crystal may be unstable against one.", "The hull is built from a list of measured and predicted phases of these elements, in the same method. Most of those were relaxed by a learned potential and then loosely by DFT, which in a few left the potential's cell as it was.", "The formation energy is relative to hcp Mg, hcp Zn and O₂ molecules.", "The gap in r²SCAN is typically 20 to 30% too narrow, by our tests."], "values": {"formation_energy_eV_per_atom": -2.532, "energy_above_hull_meV_per_atom": 107, "cohesive_energy_eV_per_atom": 4.78, "band_gap_eV": 3.37, "gap_is_direct": true, "least_direct_gap_eV": 3.37, "density_g_per_cm3": 3.55, "volume_Å3_per_atom": 11.83, "magnetic_order": "none", "dimensions_of_bonding": 3, "is_polar": false, "nearest_neighbours_Å": {"Mg–O": 1.97, "Zn–O": 1.99}, "neighbours": {"Mg": "4 O at 1.97 Å [MgO₄ tetrahedron]", "Zn": "4 O at 1.99 Å [ZnO₄ tetrahedron]", "O": "3 Mg at 1.97 Å and 1 Zn at 1.99 Å"}, "shortest_distances_of_other_pairs_Å": {"Mg–Mg": 3.22, "Mg–Zn": 3.22}, "lowest_mixture_of_other_formulas": [{"formula": "MgO", "space_group": "Fm-3m", "share_of_atoms": 0.75, "formation_energy_eV_per_atom": -2.973, "structure_is_from": "the Materials Project"}, {"formula": "ZnO", "space_group": "P6_3mc", "share_of_atoms": 0.25, "formation_energy_eV_per_atom": -1.636, "structure_is_from": "the Materials Project"}], "energy_above_that_mixture_meV_per_atom": 107}, "structure": {"cell": {"a": 4.557}, "sites": [["Mg", "3c", 0, 0.5, 0.5], ["Zn", "1a", 0, 0, 0], ["O", "4e", 0.2518, 0.2518, 0.2518]], "relaxed_in": "r²SCAN", "before_relaxation": {"source": "a calculated one from the Alexandria database", "space_group": "P-43m", "cell": {"a": 4.616}, "sites": [["Mg", "3c", 0, 0.5, 0.5], ["Zn", "1a", 0, 0, 0], ["O", "4e", 0.2526, 0.2526, 0.2526]]}}, "notes_on_the_results": {"notes": ["Through its 4 O, Mg shares corners with 8 Mg (Mg–O–Mg 110°) and 4 Zn. Through its 4 O, Zn shares corners with 12 Mg.", "Another structure of this formula, one from the Materials Project in space group Pm-3m, lies 85 meV per atom below the crystal. That structure has a formation energy of −2.616 eV per atom and 9.4 Å³ per atom, and is listed with 8 atoms in its primitive cell. On its own mesh of k-points, that structure's gap is 3.0 eV in r²SCAN.", "No moments survive from a start with parallel spins.", "The band gap is direct, at Γ."]}, "run_times": {"relaxation_and_ground_state": ["The learned potential PET-MAD, first guess at the structure, which DFT may not use (8 atoms): 9 s on 4 vCPUs (Intel Xeon).", "r²SCAN single point, 2 runs (8 atoms): 5 s (5×5×5 k-mesh, spin-polarised) and 7 s (500 k-points) on 4 vCPUs (AMD EPYC).", "r²SCAN relaxation (8 atoms, 5×5×5 k-mesh, 4 steps): 7 s on 4 vCPUs (AMD EPYC).", "r²SCAN single point with band energies, 2 runs (8 atoms, 5×5×5 k-mesh): 5 s (bands at 3 k-points) and 8 s (bands at 51 k-points) on 4 vCPUs (AMD EPYC).", "Together these used 2.7 vCPU-minutes."]}}